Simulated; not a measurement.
{"formula": "Sb2Se3", "space_group": "Pnma", "property": "dielectric response", "method": {"name": "r²SCAN perturbation theory for the field, and r²SCAN+rVV10 finite displacements for the vibrations, at 0 K", "program": "dft", "known_error": "In our tests against measurements, in r²SCAN, electronic permittivities of main-group and closed-shell compounds were typically 4% too high (65 crystals), and static ones over 40 were from 6 to 130% too high, the largest worst (8, mostly measured at room temperature)."}, "notes": ["In our tests on crystals that have gaps under 1.5 eV and no Pb or Bi, the electronic permittivity was up to 40% off.", "The indices and the reflectance, at normal incidence, hold well below the gap and above the vibrations, and the polarisability is by Clausius and Mossotti's relation. A single permittivity is a mean over directions, and the single index and the reflectance follow from the mean electronic permittivity. The principal indices are listed lowest first, and the birefringence is their spread.", "Tensors have x along a and y in the plane of a and b, and a Born tensor is that of the atom at its site's listed position, with a row for each direction of the field. An element's sites are numbered in the structure's order.", "The listed frequencies are harmonic, at Γ and transverse, with each degenerate set given once. Stability away from Γ wasn't calculated.", "The values leave out spin–orbit coupling.", "The remaining notes are on the crystal's structure and ground state.", "Without spin–orbit coupling, a narrow gap in r²SCAN+rVV10 of a compound of Sb, Te, Hg or Tl can be too wide as well as too narrow."], "caution": "Some of these results are doubtful; see the notes after them.", "structure": {"cell": {"a": 12.01, "b": 3.989, "c": 11.599}, "sites": [["Sb", "4c", 0.0302, 0.25, 0.1708], ["Sb", "4c", 0.3551, 0.25, 0.9615], ["Se", "4c", 0.053, 0.25, 0.6287], ["Se", "4c", 0.2105, 0.25, 0.306], ["Se", "4c", 0.372, 0.25, 0.5541]], "relaxed_in": "r²SCAN+rVV10", "starting_structure": "a measured one from the Crystallography Open Database"}, "values": {"static_permittivity": 72.6, "electronic_permittivity": 15.0, "ionic_permittivity": 57.6, "refractive_index": 3.88, "principal_refractive_indices": [3.143, 4.14, 4.252], "birefringence": 1.109, "reflectance_below_the_gap": 0.348, "electronic_polarisability_Å3_per_formula_unit": 27.3, "static_permittivity_tensor": [[12.8, 0, 0], [0, 97.4, 0], [0, 0, 108]], "electronic_permittivity_tensor": [[9.88, 0, 0], [0, 18.1, 0], [0, 0, 17.1]], "born_charges_e": [{"site": "Sb1", "mean": 4.78, "tensor": [[1.9, 0, 0.02], [0, 5.49, 0], [1.7, 0, 6.95]]}, {"site": "Sb2", "mean": 4.59, "tensor": [[2.46, 0, 0.47], [0, 7.13, 0], [0.66, 0, 4.2]]}, {"site": "Se1", "mean": -3.22, "tensor": [[-1.76, 0, 0.98], [0, -4.0, 0], [1.15, 0, -3.89]]}, {"site": "Se2", "mean": -2.84, "tensor": [[-1.32, 0, 0.03], [0, -3.95, 0], [-1.33, 0, -3.25]]}, {"site": "Se3", "mean": -3.32, "tensor": [[-1.28, 0, -0.24], [0, -4.66, 0], [-0.12, 0, -4.01]]}], "infrared_active_frequencies_cm-1": [29, 36, 50, 52, 53, 60, 63, 82, 91, 91, 126, 131, 133, 150, 161, 163, 185, 186, 203, 209, 224, 230], "permittivity_that_each_adds": [0.1, 11.5, 8.29, 0.01, 0.04, 0.25, 15.7, 17.1, 0.67, 0.04, 0.19, 0.98, 0.12, 0.9, 1.24, 0.05, 0.01, 0.23, 0.05, 0.01, 0.15, 0.01], "other_optical_frequencies_cm-1": [18, 40, 42, 44, 44, 50, 54, 54, 62, 72, 84, 87, 90, 98, 99, 102, 103, 110, 113, 116, 117, 126, 129, 131, 149, 152, 153, 173, 175, 185, 191, 195, 206, 213, 213], "highest_polar_longitudinal_frequency_cm-1": 231}, "measured": ["The measured highest Raman-active phonon that isn't an LO mode is 213 cm⁻¹, at 300 K, by Raman spectroscopy, on a single crystal (Kong et al., arXiv:1411.4533, 2014).", "The measured refractive index is 4.59, for light of 1,550 nm polarised along b, by ellipsometry, on an epitaxial film (Xiao et al., arXiv:2502.03818, 2025). In this crystal's measurements the axes have been renamed where needed, so that a, b and c should be those of about 11.68, 3.98 and 11.58 Å. The papers and the calculated cell may name them otherwise.", "The measured refractive index is 4.41, for light of 1,550 nm polarised along c, by ellipsometry, on an epitaxial film (Xiao et al., arXiv:2502.03818, 2025). In this crystal's measurements the axes have been renamed where needed, so that a, b and c should be those of about 11.68, 3.98 and 11.58 Å. The papers and the calculated cell may name them otherwise.", "A measured frequency includes anharmonicity, which a harmonic one leaves out, and a mode that the measurement doesn't see can lie higher.", "An index that is measured with visible or near-infrared light lies above its long-wavelength limit, and the more so the nearer the light is to the gap.", "Measured: electronic permittivity 13.7 (along a, 300 K, infrared reflectance).", "Measured: electronic permittivity 13.7 (Sb2S3 type, single crystal, in the basal plane, 300 K, infrared reflectivity).", "Measured: highest zone-centre phonon 213.3 cm⁻¹ (orthorhombic Pbnm, single crystal, Raman spectroscopy).", "Measured: refractive index 5.132 (at 633 nm, crystalline state, ellipsometry).", "Measured: refractive index 4.05 (at 1550 nm, crystalline state, ellipsometry).", "Measured: static permittivity 110 (at 10 GHz, approximate).", "Measured: static permittivity 110 (approximate, at 10 GHz).", "Measured: static permittivity 110 (298 K, approximate, 10-16.5 GHz)."], "ground_state": {"method": "r²SCAN+rVV10", "program": "dft", "energy_above_hull_meV_per_atom": 0, "magnetic_order": "none"}, "notes_on_the_results": {"notes": ["Of the 57.6 that the ions add to the mean permittivity, 17.1 comes from the vibration at 82 cm⁻¹ (kinetic energy 61% Se and 39% Sb), 15.7 from that at 63 cm⁻¹ (58% Sb and 42% Se) and 11.5 from that at 36 cm⁻¹ (53% Sb and 47% Se). The polar vibrations' mean frequency, weighted by what each adds and taken over inverse squares, is 55 cm⁻¹.", "The lowest optical vibration's kinetic energy is 58% Sb and 42% Se, and the highest one's 58% Se and 42% Sb.", "The lowest frequency is too near zero to tell whether the crystal would distort, since for such a vibration a real one under 20 cm⁻¹ can't be told from an imaginary one.", "The structure's symmetry forbids piezoelectricity."]}, "run_times": {"this_property": ["r²SCAN+rVV10 finite-difference Γ-point phonons with their ground state, 2 runs (20 atoms): 10 min (40 k-points) and 41 min (162 k-points) on 16 vCPUs (AMD EPYC).", "r²SCAN DFPT permittivity and Born charges with their ground state (20 atoms, 40 k-points, 960-point k-mesh for the field's response in a reduced basis): 16 min on 16 vCPUs (AMD EPYC).", "Together these used 18 vCPU-hours."]}}